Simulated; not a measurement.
{"material": "amorphous SiO₂/largely crystalline HfO₂ with an oxide layer of 75% Ac and 25% Pm", "family": "dipole layers between amorphous silica and largely crystalline hafnia", "design": {"dopant": "Ac", "codopant": "Pm", "share": 25}, "added_cations_1e14_per_cm2": {"Ac": 5.44, "Pm": 1.81}, "method": "Learned potentials made this structure. NEP89 quenched the two films, and PET-MAD relaxed them, and then, with every mass set to 25 u, melted the middle of the stack at 5000 K, held it at 3200 K for 4.5 ps, cooled it to 1400 K in 9 ps and then to 100 K, and relaxed it. r²SCAN in our DFT code at 500 eV (PAW, Γ point, dipole correction) then relaxed it for up to 12 steps, towards 0.12 eV/Å. Atoms tagged 0 stayed where the potentials put them, and those tagged 2 moved as one body. The undoped stacks' and crystalline oxides' values were calculated beforehand in our DFT code, with the same PAW files. A threshold shift is the vacuum step of a blank, which is the same stack with a layer of HfO₂, less this stack's. The learned potential is poor for open 4f shells, so it melted La in place of Pm, and only the DFT relaxation tells the two apart. There Pm is trivalent, with its 4f electrons held in the core, so their levels are left out of the gap.", "check_against_measurements": "This method missed its check: for six elements, differences between mean shifts were 0.32 V off, where 0.25 was allowed and predicting no change gives 0.44. That supports a large change's direction, and not its size. The other quantities are unchecked. No measured shift was compared for Ac. No measured shift was compared for Pm.", "limits": "There is no silicon channel, gate metal or fixed charge, and the layer was put at the interface by hand. The potentials have no explicit long-range electrostatics. PET-MAD's energies favour large dipoles more than r²SCAN's do, so it probably exaggerates differences between layers. The slab's free faces can set its gap. The melt's height is fixed by an assumed volume for each oxide, which the added thickness mostly repeats.", "note": "This is one small glass. Its step scatters from glass to glass by 0.6 to 1.2 V, depending on the layer, so only the mean of many is a prediction. A state's shares are as our DFT code divides it among the atoms, and another division would give other shares.", "caution": "Some of these results are doubtful; see the notes after them.", "zero_of_the_shifts": "The blank only adds HfO₂ to HfO₂, which should shift nothing, yet its vacuum step lies 0.26 ± 0.05 V from that of the stack with no layer, for an unknown cause. So the zero of these shifts is unsure by about that much, and those from the blank were mostly more negative than the measured ones.", "threshold_shift_of_all_cells_V": {"mean": -0.536, "standard_error": 0.059, "cells": 127, "mean_from_the_stack_with_no_layer": -0.267}, "r2SCAN": {"vacuum_step_hafnia_less_silica_eV": -0.956, "slab_gap_eV": 4.16, "highest_filled_state_shares": {"O": 0.89, "Si": 0.0, "Hf": 0.01, "Ac": 0.09, "Pm": 0.0}, "lowest_empty_state_shares": {"O": 0.39, "Si": 0.0, "Hf": 0.6, "Ac": 0.0, "Pm": 0.0}, "threshold_shift_V": -0.633, "largest_force_left_eV_per_angstrom": 0.579, "dopants": {"Ac": {"effective_coordination_number": 6.11, "oxygen_bond_angstrom": 2.554, "share_of_its_oxygens_on_Si": 0.36, "share_of_its_oxygens_on_Hf": 0.52}, "Pm": {"effective_coordination_number": 5.35, "oxygen_bond_angstrom": 2.363, "share_of_its_oxygens_on_Si": 0.36, "share_of_its_oxygens_on_Hf": 0.55}}, "Si_O_Si_bridges": 44, "oxygens_on_one_Si": 8, "O_O_bonds": 0}, "structure_from_the_learned_potentials": {"cell_angstrom": [10.5, 10.5, 30.0], "elements": "O Si O O Si O O O O O O O Si Si O O Si Si O O Si O O O O O O Si Si O Si Si O Si Si Si O Si O O O Si Si O O O O O Si Si O O Si Si O O O O O O Si O O O O Si O O O O Si O O O O Hf O O Hf O O O O O O O Hf O O O O O O Hf O O O O Hf O O O Hf Hf O O Hf Hf O O O O O O O O Hf O Hf O Hf Hf O Hf O Hf O Hf O Hf Hf O Hf O O Hf O Hf Hf O O Hf O Hf O O O O O O O Ac O O Ac O Ac O Ac Ac Ac Pm Pm O", "tags": "11101010001001110000010010011111101100010101111100010010000101001011001012222211221111222121212211221211112221111112122212222121211121212221121111111111111111111111", "positions_angstrom": [[2.133, 5.429, 10.322], [2.41, 0.088, 13.033], [7.726, 1.757, 12.787], [10.174, 3.996, 5.403], [4.875, 0.215, 11.168], [6.128, 1.006, 5.88], [5.315, 1.405, 10.152], [4.032, 7.667, 8.504], [0.287, 7.834, 7.718], [8.171, 8.088, 8.068], [5.355, 6.269, 12.163], [9.475, 1.37, 5.794], [5.433, 10.312, 6.775], [2.989, 4.219, 9.67], [0.121, 1.184, 10.338], [9.044, 10.212, 11.952], [9.619, 8.668, 8.468], [2.504, 10.096, 7.036], [2.319, 4.42, 5.781], [2.261, 8.677, 6.234], [0.765, 8.012, 6.174], [7.033, 6.959, 10.187], [1.303, 0.606, 6.663], [10.314, 9.224, 5.563], [10.073, 8.968, 10.017], [5.412, 8.695, 6.457], [7.575, 3.194, 5.704], [1.812, 6.662, 11.353], [2.916, 7.61, 13.993], [4.296, 4.153, 10.614], [6.893, 6.2, 11.603], [7.712, 0.605, 11.678], [10.108, 3.881, 9.976], [4.936, 7.294, 7.2], [5.074, 4.622, 11.931], [0.64, 2.712, 10.587], [6.409, 2.52, 8.007], [6.594, 1.3, 9.068], [6.242, 6.45, 7.647], [2.069, 2.887, 9.839], [8.523, 5.543, 8.626], [10.412, 10.217, 11.035], [10.264, 0.127, 6.448], [7.832, 1.124, 10.093], [0.645, 3.048, 12.163], [3.006, 9.259, 13.786], [0.379, 6.561, 12.028], [8.055, 6.378, 12.664], [9.132, 2.937, 6.111], [0.816, 5.0, 6.035], [6.099, 10.469, 8.258], [2.162, 7.948, 10.412], [6.217, 2.586, 6.382], [9.75, 4.507, 8.5], [1.594, 7.306, 14.826], [9.269, 3.171, 7.715], [0.504, 5.069, 7.633], [4.152, 6.164, 6.323], [0.719, 6.55, 5.47], [4.371, 9.361, 10.462], [3.755, 4.588, 6.554], [2.89, 6.738, 12.612], [2.544, 9.824, 8.628], [3.454, 4.271, 8.118], [1.181, 10.05, 12.057], [7.463, 6.754, 8.64], [3.696, 0.698, 12.18], [6.294, 10.31, 11.92], [3.888, 0.28, 6.634], [4.923, 3.544, 6.055], [3.267, 8.674, 9.515], [9.679, 10.195, 7.91], [6.177, 2.615, 19.799], [2.716, 2.47, 22.577], [10.49, 2.462, 22.772], [4.12, 7.711, 23.067], [2.748, 0.713, 24.528], [8.0, 0.714, 24.529], [5.181, 4.169, 19.03], [9.91, 8.107, 16.458], [10.484, 5.958, 22.776], [7.994, 4.212, 24.543], [3.632, 2.713, 18.735], [3.839, 7.594, 20.911], [10.236, 4.752, 14.594], [9.199, 9.221, 18.639], [9.367, 4.208, 23.068], [2.744, 4.21, 24.538], [0.309, 0.707, 24.587], [9.074, 2.468, 18.672], [2.707, 5.956, 22.58], [2.001, 1.176, 14.133], [7.957, 5.956, 22.582], [8.161, 6.126, 20.403], [7.967, 2.472, 22.582], [10.491, 9.456, 22.768], [1.574, 4.148, 19.826], [3.745, 5.796, 18.847], [1.458, 2.461, 24.16], [7.997, 7.709, 24.533], [3.956, 0.821, 20.823], [5.555, 7.716, 24.597], [0.226, 7.632, 18.229], [5.174, 0.849, 19.113], [0.969, 3.009, 16.842], [6.243, 5.634, 19.905], [4.12, 4.212, 23.067], [6.709, 2.464, 24.164], [5.236, 9.461, 22.776], [1.539, 0.75, 19.925], [7.335, 9.504, 15.798], [8.845, 4.245, 20.847], [1.014, 5.893, 17.663], [3.889, 4.2, 20.972], [5.093, 0.597, 17.134], [0.305, 7.71, 24.592], [5.24, 7.415, 19.428], [5.56, 0.712, 24.59], [9.372, 7.707, 23.065], [5.553, 4.212, 24.596], [8.308, 9.459, 20.43], [4.126, 0.714, 23.064], [2.745, 7.709, 24.535], [6.704, 5.962, 24.168], [5.241, 2.465, 22.775], [8.131, 2.368, 20.352], [5.233, 5.964, 22.781], [2.466, 9.407, 20.113], [2.714, 9.46, 22.579], [2.516, 5.871, 20.517], [2.165, 4.291, 17.668], [7.851, 6.487, 15.765], [1.457, 9.457, 24.16], [9.204, 0.736, 20.958], [7.966, 9.46, 22.58], [2.555, 2.428, 20.484], [0.303, 4.208, 24.594], [9.377, 0.709, 23.062], [6.707, 9.461, 24.162], [8.885, 6.482, 18.545], [9.304, 7.697, 20.991], [1.453, 5.956, 24.164], [6.879, 8.001, 20.284], [7.875, 8.061, 16.936], [8.963, 1.71, 16.02], [4.242, 9.363, 19.066], [6.708, 4.493, 11.47], [6.934, 0.232, 19.669], [7.412, 3.728, 14.809], [1.408, 7.56, 20.098], [4.525, 4.016, 13.303], [8.952, 4.231, 16.7], [5.778, 7.709, 17.511], [3.34, 4.435, 16.108], [1.978, 3.569, 14.207], [6.203, 4.253, 17.389], [5.596, 5.364, 15.298], [4.217, 7.4, 14.95], [6.945, 1.288, 15.152], [8.826, 3.917, 12.79], [10.433, 0.822, 17.586], [9.928, 7.121, 14.163], [4.004, 9.129, 16.604], [1.719, 9.16, 18.138]]}, "structure_after_r2SCAN": {"cell_angstrom": [10.5, 10.5, 30.0], "elements": "O Si O O Si O O O O O O O Si Si O O Si Si O O Si O O O O O O Si Si O Si Si O Si Si Si O Si O O O Si Si O O O O O Si Si O O Si Si O O O O O O Si O O O O Si O O O O Si O O O O Hf O O Hf O O O O O O O Hf O O O O O O Hf O O O O Hf O O O Hf Hf O O Hf Hf O O O O O O O O Hf O Hf O Hf Hf O Hf O Hf O Hf O Hf Hf O Hf O O Hf O Hf Hf O O Hf O Hf O O O O O O O Ac O O Ac O Ac O Ac Ac Ac Pm Pm O", "tags": "11101010001001110000010010011111101100010101111100010010000101001011001012222211221111222121212211221211112221111112122212222121211121212221121111111111111111111111", "positions_angstrom": [[2.163, 5.375, 10.29], [2.435, 0.035, 12.931], [7.858, 1.935, 12.57], [10.174, 3.996, 5.403], [4.854, 0.311, 11.159], [6.128, 1.006, 5.88], [5.331, 1.473, 10.13], [4.032, 7.667, 8.504], [0.287, 7.834, 7.718], [8.171, 8.088, 8.068], [5.392, 6.147, 12.16], [9.475, 1.37, 5.794], [5.433, 10.312, 6.775], [3.021, 4.171, 9.656], [0.132, 1.127, 10.228], [9.008, 10.208, 11.897], [9.619, 8.668, 8.468], [2.504, 10.096, 7.036], [2.319, 4.42, 5.781], [2.261, 8.677, 6.234], [0.765, 8.012, 6.174], [6.97, 7.033, 10.145], [1.303, 0.606, 6.663], [10.314, 9.224, 5.563], [10.079, 8.934, 10.008], [5.412, 8.695, 6.457], [7.575, 3.194, 5.704], [1.837, 6.615, 11.307], [2.995, 7.674, 13.862], [4.341, 4.092, 10.57], [6.914, 6.223, 11.538], [7.728, 0.676, 11.622], [10.177, 3.84, 9.936], [4.936, 7.294, 7.2], [5.248, 4.487, 11.822], [0.713, 2.625, 10.487], [6.409, 2.52, 8.007], [6.594, 1.3, 9.068], [6.242, 6.45, 7.647], [2.126, 2.814, 9.729], [8.523, 5.543, 8.626], [10.387, 10.204, 11.0], [10.264, 0.127, 6.448], [7.86, 1.068, 10.013], [0.802, 2.919, 12.056], [3.263, 9.194, 13.294], [0.329, 6.598, 11.795], [8.072, 6.486, 12.569], [9.132, 2.937, 6.111], [0.816, 5.0, 6.035], [6.099, 10.469, 8.258], [2.277, 7.932, 10.457], [6.217, 2.586, 6.382], [9.75, 4.507, 8.5], [1.661, 7.68, 14.698], [9.269, 3.171, 7.715], [0.504, 5.069, 7.633], [4.152, 6.164, 6.323], [0.719, 6.55, 5.47], [4.424, 9.441, 10.427], [3.755, 4.588, 6.554], [2.821, 6.554, 12.644], [2.544, 9.824, 8.628], [3.454, 4.271, 8.118], [1.133, 10.042, 12.035], [7.463, 6.754, 8.64], [3.585, 0.85, 12.032], [6.267, 10.474, 11.972], [3.888, 0.28, 6.634], [4.923, 3.544, 6.055], [3.314, 8.702, 9.524], [9.679, 10.195, 7.91], [6.485, 2.799, 19.412], [2.97, 2.672, 22.111], [10.744, 2.664, 22.306], [4.374, 7.914, 22.602], [3.002, 0.915, 24.062], [8.254, 0.916, 24.063], [5.476, 4.346, 18.663], [10.042, 8.524, 15.983], [10.738, 6.161, 22.31], [8.248, 4.415, 24.077], [3.898, 2.956, 18.318], [4.078, 7.81, 20.447], [10.553, 4.931, 14.317], [9.688, 9.409, 18.265], [9.621, 4.411, 22.602], [2.998, 4.413, 24.072], [0.564, 0.909, 24.121], [9.434, 2.57, 18.201], [2.962, 6.158, 22.114], [2.076, 0.958, 14.186], [8.212, 6.158, 22.116], [8.459, 6.328, 19.91], [8.221, 2.674, 22.116], [10.745, 9.659, 22.303], [1.822, 4.341, 19.437], [4.0, 5.963, 18.428], [1.712, 2.663, 23.694], [8.251, 7.912, 24.067], [4.247, 1.03, 20.373], [5.81, 7.918, 24.131], [0.625, 7.866, 17.585], [5.513, 1.052, 18.712], [1.372, 3.155, 16.409], [6.512, 5.833, 19.561], [4.374, 4.415, 22.601], [6.963, 2.667, 23.698], [5.491, 9.663, 22.31], [1.867, 0.902, 19.389], [7.144, 9.591, 15.658], [9.144, 4.448, 20.355], [1.223, 6.021, 17.19], [4.148, 4.405, 20.539], [5.346, 0.981, 16.764], [0.56, 7.912, 24.126], [5.516, 7.573, 19.01], [5.814, 0.915, 24.124], [9.626, 7.91, 22.599], [5.807, 4.415, 24.13], [8.679, 9.67, 19.936], [4.38, 0.917, 22.598], [2.999, 7.912, 24.069], [6.958, 6.164, 23.702], [5.495, 2.668, 22.309], [8.479, 2.535, 19.839], [5.488, 6.166, 22.315], [2.771, 9.566, 19.527], [2.969, 9.662, 22.113], [2.746, 6.066, 20.06], [2.488, 4.491, 17.269], [8.191, 6.719, 15.4], [1.711, 9.659, 23.694], [9.521, 0.939, 20.529], [8.221, 9.662, 22.114], [2.804, 2.594, 20.014], [0.557, 4.41, 24.128], [9.631, 0.911, 22.596], [6.961, 9.664, 23.696], [9.16, 6.729, 18.06], [9.567, 7.876, 20.56], [1.707, 6.159, 23.698], [7.235, 8.236, 19.628], [8.134, 8.191, 16.646], [9.294, 1.89, 15.529], [4.624, 9.532, 18.565], [6.839, 4.536, 11.244], [7.319, 0.441, 19.131], [7.694, 3.956, 14.533], [1.664, 7.749, 19.543], [4.843, 3.764, 13.177], [9.317, 4.377, 16.402], [6.041, 7.61, 17.099], [3.636, 4.629, 15.727], [2.271, 3.482, 13.996], [6.546, 4.402, 17.069], [5.896, 5.565, 14.986], [4.321, 7.492, 14.767], [7.129, 1.619, 14.938], [9.088, 4.074, 12.552], [10.866, 0.876, 16.862], [10.092, 7.157, 13.959], [4.785, 9.291, 16.148], [2.104, 9.311, 17.582]]}, "notes_on_the_results": {"known_limit": "Where our DFT code holds a lanthanide's 4f shell in the core, it uses pslibrary's PAW files with an added f projector. That projector was set by agreement with VASP, so a repeat in VASP isn't wholly independent. "}, "run_times": ["melt and quench of 2 cells with the learned potential PET-MAD, 64 runs (164 atoms): 2,032 to 6,404 s each on 4 vCPUs (AMD EPYC, Intel Xeon).", "r²SCAN relaxation in our DFT code, 127 runs (164 atoms): 385 to 2,608 s each on 16 vCPUs (AMD EPYC, Intel Xeon).", "HSE06 single point in our DFT code, 4 runs (164 atoms): 927 to 1,540 s each on 16 vCPUs (AMD EPYC)."]}